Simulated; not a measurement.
{"formula": "YHfRhIr", "space_group": "F-43m", "property": "Mössbauer parameters", "of": {"nucleus": "193Ir"}, "method": {"name": "r²SCAN", "program": "dft", "known_error": "In our tests its isomer shifts missed 7 measured ones by 0.12 mm/s on average, of a range of 2.5, but none was in an alloy."}, "notes": ["The parameters are for atoms at rest. They are calculated with harder PAW data than usual. Velocities are for the γ ray of 73 keV.", "The isomer shift is against Ir metal, from the density at the nucleus by a straight line that is fitted to the measured shifts of 7 sites. So few sites make the known error itself unsure, and five of them are complex ions, which we calculated in salts of our own choice.", "The values leave out spin–orbit coupling."], "values": {"sites": {"Ir": {"isomer_shift_mm_per_s": 1.85, "quadrupole_splitting_mm_per_s": 0}}}, "structure": {"cell": {"a": 6.666}, "sites": [["Y", "4a", 0, 0, 0], ["Hf", "4b", 0.5, 0.5, 0.5], ["Rh", "4c", 0.25, 0.25, 0.25], ["Ir", "4d", 0.75, 0.75, 0.75]], "relaxed_in": "r²SCAN", "starting_structure": "a calculated one from the Alexandria database"}, "ground_state": {"method": "r²SCAN", "program": "dft", "energy_above_hull_meV_per_atom": 87, "magnetic_order": "none"}, "notes_on_the_results": {"notes": ["By Löwdin's projections, Ir's d orbitals hold 8.05 electrons. These counts move charge from anions to cations, so they compare only between sites with like neighbours, and to about 0.03 electron."]}, "run_times": {"this_property": ["r²SCAN single point with electric field gradients, 2 runs (4 atoms, 800 eV cutoff): 51 s (17×17×17 k-mesh) and 1.7 min (24×24×24 k-mesh) on 4 vCPUs (AMD EPYC).", "r²SCAN single point (4 atoms, 14×14×14 k-mesh): 20 s on 4 vCPUs (AMD EPYC).", "Together these used 12 vCPU-minutes."]}}